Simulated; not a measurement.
{"formula": "Sr5ZnIn4", "space_group": "P4/mmm", "property": "orbital make-up of the electronic states", "method": {"name": "r²SCAN, with Löwdin's projections of the states", "program": "our DFT code", "known_error": "In our tests on 61 crystals, our DFT code and VASP agreed within 0.05 eV on a centre and 1 point on a share nine times in ten, but another choice of orbitals often changes a share by 10 to 60% of itself, and typically moves a centre by 0.1 eV, or by 0.3 for an early metal's d and 0.7 for a metal's p."}, "notes": ["Our DFT code projects the states on free atoms' orbitals, made orthogonal by Löwdin's method, and our own script averages over energy, so counts and shares are approximate.", "A shell's centre is the mean energy of the middle 80% of its filled states, over all its element's atoms, and its marks are the means around their 10% and 90% points. Its count includes its share of the bonds, so a formally empty shell has one too.", "In our tests against measurement (in arXiv:1505.05245 and arXiv:2007.11150), r²SCAN put the d states of Zn and Cd 1.6 to 3.2 eV too high.", "Energies are from the Fermi level, and states are counted down to −17 eV. A shell may have gaps between its marks, so its centre is a mean and needn't be a level. Weight in a distant band can pull a mark far out, and the centre too.", "Densities of states are of both spins, and are converged to about 5%, except beside narrow peaks and in dips. Those at the Fermi level are averaged over about 0.1 eV, so beside a steep edge they take in its tail.", "The rest of the states lies in shells that aren't named, such as most elements' outer s, or in no orbital, as between the atoms. Most metals' empty p shells aren't projected on, so their neighbours' counts and shares take in part of that weight.", "The empty d shell of Sr is projected on for the shares, and not for the counts.", "The d shell of Sr is wide enough to take in part of the neighbours' states, so its weight at the Fermi level can be too high.", "These states are calculated without spin–orbit coupling, which would split In 5p."], "values": {"filled_shells": {"Zn 3d": {"electrons_per_atom": 10.0, "centre_eV": -7.09, "lower_mark_eV": -7.1, "upper_mark_eV": -7.0}, "In 5s": {"electrons_per_atom": 1.6, "centre_eV": -5.17, "lower_mark_eV": -6.2, "upper_mark_eV": -2.9}, "In 5p": {"electrons_per_atom": 2.7, "centre_eV": -1.2, "lower_mark_eV": -3.3, "upper_mark_eV": -0.3}}, "states_at_the_fermi_level_per_eV_per_atom": 0.56, "mean_states_per_eV_per_atom_in_ranges_from_the_fermi_level": {"−1.5 to 0 eV": 0.71, "−0.3 to 0 eV": 0.57, "0 to 0.3 eV": 0.54, "0 to 1.5 eV": 0.52}, "shares_at_the_fermi_level_percent": {"In 5p": 45, "Sr 4d": 42, "In 5s": 3, "the rest": 11}, "states_at_the_fermi_level_per_eV_per_atom_of_its_element": {"Sr 4d": 0.46, "Zn 3d": 0.004, "In 5s": 0.041, "In 5p": 0.62}}, "structure": {"cell": {"a": 4.019, "c": 20.211}, "sites": [["Sr", "1a", 0, 0, 0], ["Sr", "2g", 0, 0, 0.2026], ["Sr", "2g", 0, 0, 0.4055], ["Zn", "1d", 0.5, 0.5, 0.5], ["In", "2h", 0.5, 0.5, 0.101], ["In", "2h", 0.5, 0.5, 0.3039]], "relaxed_in": "r²SCAN", "starting_structure": "a calculated one from the Alexandria database"}, "ground_state": {"method": "r²SCAN", "program": "our DFT code", "energy_above_hull_meV_per_atom": 34, "magnetic_order": "none"}, "notes_on_the_results": {"notes": ["Within 1.5 eV of the Fermi level the density of states, per eV and atom and averaged over about 0.1 eV, is highest (0.92) at −1.35 eV. Within 1.5 eV of the Fermi level it is lowest (0.47) at +0.50 eV."]}, "run_times": {"this_property": ["Our DFT code, r²SCAN single point with density of states, 2 runs (10 atoms, 243 k-points, 1,024-point k-mesh for the density of states): 24 to 26 s each on 16 vCPUs (AMD EPYC).", "Of these, the runs added for the analysis of the shells (methods run: r²SCAN) used 6.4 vCPU-minutes.", "Of these, the runs added for the analysis of the Fermi level (methods run: r²SCAN) used 6.9 vCPU-minutes.", "A calculation may also rest on runs that weren't added for it."]}}